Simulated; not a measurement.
{"formula": "BaZnB2O5", "space_group": "C2", "property": "piezoelectric response", "method": {"name": "r²SCAN, from the Berry phases and stresses of strained cells, the Born charges and the vibrations at Γ, at 0 K", "program": "dft", "known_error": "In our tests of r²SCAN on three crystals like wurtzite, d₃₃ was 2 to 20% from the measured one, and a soft crystal's coefficients, or those whose electrons' and atoms' parts largely cancel, can be much further off."}, "notes": ["The coefficients are the independent ones of one domain, in Voigt's notation, with x along a and y in the plane of a and b. e is for a held strain, and d for a free crystal. Both change sign in the inverted crystal.", "The remaining notes are on the crystal's structure and ground state.", "The gap in r²SCAN is typically 20 to 30% too narrow, by our tests."], "values": {"largest_longitudinal_e_C_per_m2": 0.34, "largest_longitudinal_d_pC_per_N": 5.5, "largest_shear_d_pC_per_N": 10.9, "size_of_hydrostatic_d_pC_per_N": 1.3, "largest_longitudinal_g_mV_m_per_N": 80.3, "largest_thickness_coupling_k2_percent": 1.0, "largest_shear_thickness_coupling_k2_percent": 3.3, "largest_clamped_film_e31f_C_per_m2": 0.39, "largest_harvesting_figure_GPa": 2.3, "e_C_per_m2": {"e14": -0.08, "e16": 0.02, "e21": -0.07, "e22": -0.34, "e23": -0.01, "e25": -0.12, "e34": 0.12, "e36": -0.18}, "d_pC_per_N": {"d14": -5.7, "d16": 0.2, "d21": -2.3, "d22": -2.2, "d23": 3.2, "d25": -5.9, "d34": 8.2, "d36": -5.1}, "elastic_constants_GPa": {"C11": 129, "C12": 39.7, "C13": 53.6, "C22": 160, "C23": 34.0, "C33": 59.5, "C44": 13.5, "C55": 28.6, "C66": 32.8, "C15": -23.5, "C25": 1.5, "C35": 1.0, "C46": -2.1}}, "structure": {"cell": {"a": 6.281, "b": 9.171, "c": 4.164, "beta": 99}, "sites": [["Ba", "2a", 0, 0, 0], ["Zn", "2b", 0, 0.4027, 0.5], ["B", "4c", 0.1725, 0.6915, 0.3748], ["O", "2b", 0, 0.7593, 0.5], ["O", "4c", 0.1999, 0.2776, 0.7821], ["O", "4c", 0.2122, 0.5465, 0.4103]], "relaxed_in": "r²SCAN", "starting_structure": "a calculated one, made by putting other elements into a structure from the Materials Project or the Crystallography Open Database and relaxing it with the learned potential PET-OMat"}, "ground_state": {"method": "r²SCAN", "program": "dft", "energy_above_hull_meV_per_atom": 9, "magnetic_order": "none"}, "notes_on_the_results": {"notes": ["The longitudinal e is largest in size along b, at −0.34 C/m². Of that, +0.24 comes from the electrons with the atoms held, and −0.58 from the atoms' shifts, which follow the vibration at 102 cm⁻¹ (52% Ba, 28% Zn and 16% O, by kinetic energy).", "A plate's most nearly longitudinal thickness vibration has a coupling k² of up to 1.0%, with the plate's normal along b. Along it, the static permittivity with the cell held is 8.3, and the stiffness against stretching is 160 GPa. A shear thickness vibration's k² is up to 3.3%, with the normal along (x, y, z) = (−0.40, 0.00, 0.92). Its motion is along (x, y, z) = (0.00, 1.00, 0.00), with an e of 0.20 C/m² in size and a stiffness at zero field of 18.2 GPa. The static permittivity along that normal is 7.3.", "In a film that its substrate holds in the plane, the transverse coefficient e₃₁,f, which is the charge on its faces for a stretch in the plane, is up to 0.39 C/m² in size, with the film's normal along (x, y, z) = (−0.38, −0.38, 0.85). With that normal, e₃₁,f is +0.39 C/m² for a stretch along (x, y, z) = (−0.36, 0.90, 0.24), against +0.11 for one across that. Of the +0.39, −0.49 comes from the electrons with the atoms held, and +0.88 from the atoms' shifts. The harvesting figure e₃₁,f²/ε is up to 2.3 GPa, with the normal along (x, y, z) = (−0.32, 0.37, 0.87), where the film's relative permittivity is 7.4.", "In size, the largest longitudinal d is 5.5 pC/N, along (x, y, z) = (−0.36, 0.54, 0.76). The largest voltage coefficient g of a plate with electrodes on its faces, which is d over the free crystal's permittivity, both along its normal, is 80.3 mV m/N, along (x, y, z) = (−0.35, 0.53, 0.77). The largest shear coefficient of any cut is 10.9 pC/N in size, with the field along (x, y, z) = (−0.45, 0.00, 0.89), and the shear in a plane that contains the field. The hydrostatic coefficient, which is the polarisation that an equal pressure on all sides gives, is 1.3 pC/N in size. For a field along the polar axis, in whichever sense gives the larger result, the least of the three principal strain coefficients is −3.6 pC/N."]}, "run_times": {"this_property": ["r²SCAN DFPT Γ-point phonons, permittivity and Born charges with their ground state (9 atoms, 80 k-points, further k-points of its own for the field's response): 14 s on 16 vCPUs (AMD EPYC).", "r²SCAN single point with Berry-phase polarisation, 9 runs (9 atoms, 150 k-points): 11 to 17 s each on 4 vCPUs (AMD EPYC), summing to 2.1 min.", "Together these used 12 vCPU-minutes."]}}